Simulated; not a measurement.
{"formula": "Ba2IrPdN", "space_group": "P4/mmm", "property": "Mössbauer parameters", "of": {"nucleus": "193Ir"}, "method": {"name": "r²SCAN+rVV10", "program": "dft", "known_error": "These runs use's own PAW data, which differ from the ground state's."}, "notes": ["Spin–orbit coupling is left out, which can move the gradients at and beside Ir. In our tests it moved some heavy elements' by next to nothing, and Bi's in Bi₂Se₃ by over half."], "structure": {"cell": {"a": 5.716, "c": 3.729}, "sites": [["Ba", "2e", 0, 0.5, 0.5], ["Ir", "1a", 0, 0, 0], ["Pd", "1c", 0.5, 0.5, 0], ["N", "1b", 0, 0, 0.5]], "relaxed_in": "r²SCAN+rVV10", "starting_structure": "a calculated one from the Alexandria database"}, "values": {"sites": {"Ir": {"isomer_shift_mm_per_s": 2.11, "quadrupole_splitting_mm_per_s": -10.31, "Vzz_1e21_V_per_m2": -66.9, "asymmetry": 0, "Vzz_axis": "along c (towards a neighbouring N)"}}}, "ground_state": {"method": "r²SCAN+rVV10", "program": "dft", "energy_above_hull_meV_per_atom": 41, "magnetic_order": "none"}, "notes_on_the_results": {"notes": ["The parameters are for atoms at rest. Velocities are for the γ ray of 73 keV. The splitting has the sign of eQVzz, for the ground level's tabulated quadrupole moment Q of +751 mb (Stone, IAEA, INDC(NDS)-0833, 2021).", "By Löwdin's projections in the DFT code, Ir's d orbitals hold 7.74 electrons, and dxy + dx²−y² − (dxz + dyz)/2 − dz² is +0.96, with z along the axis of Vzz. These counts move charge from anions to cations, so they compare only between sites with like neighbours, and to about 0.03 electron. A positive imbalance makes Vzz more positive, but uneven p orbitals, which aren't counted, often outweigh it.", "The isomer shift is against Ir metal, from the density at the nucleus by a straight line that is fitted to the measured shifts of 7 sites. So few sites make the known error itself unsure, and five of them are complex ions, which we calculated in salts of our own choice."]}, "run_times": {"this_property": ["r²SCAN+rVV10 single point with electric field gradients (5 atoms, 3,136 k-points): 24 s on 4 vCPUs (Intel Xeon).", "r²SCAN+rVV10 single point with electric field gradients on a coarser k-mesh as a check (5 atoms, 1,536 k-points): 36 s on 4 vCPUs (Intel Xeon).", "r²SCAN+rVV10 single point (5 atoms, 700 k-points): 18 s on 4 vCPUs (AMD EPYC).", "Together these used 5.2 vCPU-minutes."]}}